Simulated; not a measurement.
{"material": "amorphous As₁₂Te₈₈", "family": "selector and phase-change alloys", "design": {"base": "Te", "second": "As", "second_percent": 12, "third": null, "third_percent": 0, "fourth": null, "fourth_percent": 0}, "nominal_atomic_percent": {"As": 12.0, "Te": 88.0}, "method": "One cell of this glass. A learned potential (a NEP) made a melt of about 100 atoms at 1400 K. The DFT code then cooled it on r²SCAN+rVV10's own forces, from 1200 to 300 K at 14 K/ps under 0.3 GPa, at Γ, with large-core PAW datasets, a cutoff of 300 eV, a smearing of 0.15 eV, steps of 12 fs and a loose convergence of the electrons. It then relaxed the atoms and the volume at 0 K, with its usual datasets. One cell's values scatter about the glass's. The load was chosen to bring six trial glasses near their measured densities when a learned potential cooled them. So fast a quench leaves more disorder than a real glass has, and the composition may really crystallise or unmix. The DFT code calculated the cells in r²SCAN+rVV10 at Γ, without spin. A cell counts as relaxed if no force is over 0.15 eV/Å. A learned potential proposes how the ions follow a strain or a field, and directions in which it slides are pinned. That can leave one cell's modulus a fifth too high. The moduli are Voigt's averages, an upper bound. Neighbours are counted within 0.4 Å of the sum of their covalent radii but not across four-membered rings, and their means are over the atoms. The mean bond length averages each kind of bond's median. The formation energy is from the elements' crystals, in the same build and at the same cutoff but on their own k-meshes, with no correction. The electrons' responses are plain r²SCAN's. ε∞ and the Born charges are by perturbation theory, on a shifted 2×2×2 mesh. The spectrum is the DFT code's, of independent electrons on a 2×2×2 mesh, with the empty bands raised by HSE06's shift. Tauc's line is fitted where α is 100,000 to 400,000 per cm. The index is at 1550 nm, from that spectrum alone. The index leaves out the defects' absorption, below the Tauc gap or under 0.25 eV in r²SCAN. From that cut up to the foot of the range of Tauc's fit, or to 0.2 eV above the cut if that is higher, ε₂ is capped by a curve of Tauc's form, (1 − cut/E)², which is scaled to meet the spectrum there, so that ε₂ falls to zero with no step. That shape is a choice. The cut, and the share of ε₂ that the cap keeps, are the whole glass's. A nearly gapless cell's index can be a fifth from the others'. In plain r²SCAN this cell's gap is 0.76 eV at Γ, but 0.54 eV on the spectrum's mesh, so a gap at Γ overstates its band gap.", "check_against_measurements": "None of these values has been checked against measurements.", "atoms_in_the_cell": {"As": 12, "Te": 88}, "density_g_per_cm3": 5.501, "youngs_modulus_gpa": null, "mean_coordination": 2.22, "mean_bond_length_angstrom": 2.749, "formation_energy_ev_per_atom": 0.111, "static_dielectric_constant": 24.924, "refractive_index": 4.291, "tauc_gap_ev": 0.814, "bulk_modulus_gpa": null, "shear_modulus_gpa": null, "electronic_dielectric_constant": 16.121, "hse06_gap_between_levels_at_gamma_ev": 1.065, "failures": [], "structure_relaxed_by_dft": {"cubic_cell_side_angstrom": 15.412, "positions_angstrom": {"As": [[13.624, 12.478, 12.817], [12.099, 0.088, 10.421], [14.537, 14.78, 12.472], [3.907, 0.828, 7.054], [2.143, 1.216, 12.116], [9.909, 2.776, 15.242], [9.806, 1.602, 5.093], [2.049, 3.63, 14.5], [0.176, 5.363, 1.96], [10.461, 6.101, 11.509], [3.518, 13.614, 10.187], [5.787, 2.989, 12.534]], "Te": [[2.632, 5.315, 1.007], [1.72, 10.377, 10.222], [1.807, 0.128, 9.721], [3.85, 4.742, 12.858], [0.33, 8.732, 7.436], [8.526, 10.763, 14.211], [9.274, 13.38, 14.736], [1.445, 14.626, 13.653], [9.142, 8.164, 10.508], [9.578, 2.969, 7.307], [8.074, 7.185, 0.784], [5.698, 5.747, 9.806], [3.431, 15.065, 4.767], [4.097, 8.327, 14.006], [15.062, 2.846, 9.805], [2.714, 13.249, 1.574], [13.091, 0.304, 14.505], [13.423, 1.167, 8.368], [5.012, 9.622, 5.872], [2.245, 6.885, 8.043], [5.787, 3.644, 0.291], [14.461, 14.011, 0.91], [6.885, 14.541, 7.363], [4.588, 0.645, 12.885], [5.63, 1.367, 3.572], [6.41, 1.761, 6.609], [13.169, 10.221, 4.772], [10.723, 12.752, 2.514], [14.643, 6.655, 15.279], [11.286, 14.934, 6.023], [3.233, 3.871, 4.509], [12.991, 11.803, 7.041], [15.045, 4.563, 5.618], [12.248, 4.171, 6.848], [5.777, 10.882, 11.152], [12.302, 8.725, 1.874], [9.329, 12.882, 10.513], [11.083, 10.308, 8.392], [8.547, 4.69, 12.655], [10.934, 10.002, 12.648], [4.64, 1.191, 0.871], [12.96, 9.465, 10.402], [1.303, 11.788, 3.445], [9.803, 15.237, 9.114], [12.8, 11.799, 0.798], [4.149, 9.016, 9.787], [11.819, 4.604, 15.226], [5.824, 15.001, 9.943], [1.329, 13.987, 6.519], [11.089, 6.293, 2.667], [8.212, 3.689, 1.613], [9.006, 2.502, 11.062], [1.124, 9.417, 2.014], [10.491, 10.251, 3.875], [15.32, 4.767, 13.332], [11.33, 7.292, 13.696], [6.748, 7.621, 13.763], [7.536, 9.682, 6.957], [5.853, 2.941, 9.815], [1.138, 6.063, 10.575], [11.762, 6.935, 7.009], [8.04, 9.897, 1.472], [4.274, 11.02, 13.449], [14.212, 11.967, 10.333], [1.176, 1.529, 2.866], [3.203, 12.35, 7.922], [11.056, 1.215, 1.641], [7.756, 14.012, 12.519], [9.123, 11.805, 6.066], [5.269, 5.225, 5.936], [14.987, 0.931, 5.082], [5.372, 8.688, 3.298], [7.683, 14.854, 3.189], [0.155, 11.161, 14.084], [6.362, 12.551, 3.794], [9.787, 7.015, 5.089], [13.037, 14.586, 3.898], [14.004, 5.47, 9.667], [14.778, 2.95, 1.271], [11.634, 2.977, 3.832], [0.529, 8.943, 12.415], [11.705, 2.163, 11.983], [2.313, 2.897, 6.917], [14.94, 7.222, 5.083], [2.181, 7.74, 3.896], [6.496, 6.122, 3.652], [8.14, 6.306, 8.63], [5.121, 11.906, 1.413]]}}, "notes_on_the_results": {"why_null": "Values of youngs_modulus_gpa, bulk_modulus_gpa and shear_modulus_gpa that aren't known to be sound are left out."}, "run_times": ["melt and quench on a learned NEP in LAMMPS, and an anneal on PET-MAD-S 1.6, of which only 4 hot melts are used here, 6 runs (100 atoms): 1,246 to 1,513 s each on 4 vCPUs (AMD EPYC).", "r²SCAN+rVV10 dynamics in the DFT code, for one of a quench's four stages, 16 runs (100 atoms): 148 to 219 s each on one H100.", "r²SCAN+rVV10 relaxation, 4 runs (100 atoms): 381 to 609 s each on 8 vCPUs (Intel Xeon).", "r²SCAN optical spectrum and HSE06 levels in the DFT code, 4 runs (100 atoms): 209 to 412 s each on 16 vCPUs (AMD EPYC, Intel Xeon).", "r²SCAN+rVV10 elastic constants in the DFT code, with the ions' moves proposed by the learned potential PET-MAD-S 1.6, 4 runs (100 atoms): 229 to 454 s each on 16 vCPUs (AMD EPYC, Intel Xeon).", "r²SCAN response to a field in the DFT code, 4 runs (100 atoms): 38 to 50 s each on one H100.", "r²SCAN+rVV10 force constants in the DFT code, along moves proposed by the learned potential PET-MAD-S 1.6, 4 runs (100 atoms): 164 to 292 s each on 16 vCPUs (AMD EPYC, Intel Xeon)."]}